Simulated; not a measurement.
{"material": "amorphous SiO₂", "defect": "As in place of Si", "method": "These results are calculated by density functional theory, in the hybrid HSE06 unless a key names another functional. The film is modelled by 6 periodic cells, with no surface, which were chosen from 12 for a low energy, a wide gap and few dangling bonds. First the learned potential PET-MAD-S 1.6 quenched them from the melt at about 80 K/ps, with springs to keep hot anions from pairing. r²SCAN then aged each by keeping whichever of over 100 local disturbances lowered it, and r²SCAN+rVV10 relaxed it to zero stress. Plain r²SCAN then relaxed its atoms once more. Each site is a random Si atom of a cell. The film only relaxes about the defect, and isn't melted or annealed with it, so an impurity that was there during growth may be bonded otherwise. Our plane-wave PAW DFT code relaxed each charge at fixed volume and spin, first in r²SCAN (500 eV) from distorted starts and from the neighbouring charges' structures, and then in HSE06 (450 eV) from the best of those, at the k-point (¼, ¼, ¼), with Γ too for the band edges. Spin–orbit coupling and zero-point motion are left out. Charged cells have Kumagai and Oba's correction, and vertical levels that of Gake et al., both in our own code, with the film's dielectric constants from perturbation theory in r²SCAN, at Γ in one to three of its cells.", "known_error": "In our tests, mostly on vacancies, H and main-group guests in oxides and nitrides, a site's thermodynamic level in HSE06 moved by 0.05 eV in VASP at the same structures (root mean square), by 0.2 in a cell four times as large, and by 0.2 with 60% more starts, which moved a mean of six sites by 0.1. Most hardly moved, and a few by 1 eV or more. Those starts moved HSE06's vertical levels by 0.4 eV, and formation energies in both HSE06 and r²SCAN by 0.2, apart from two sites in Si₃N₄. Where we compared them, HSE06's gaps of such cells lay from about 1.5 eV under measured ones (SiO₂ and AlN) to about 1 over (Nb₂O₅), so whether a level near an edge is in a real film's gap isn't settled.", "check_against_measurements": "In HSE06, eleven vertical levels in amorphous oxides were 0.9 eV from measured absorption, photoemission and detrapping energies (root mean square), which misses our bar of 0.6, though an absorption also has the attraction that these leave out. The error in a change was 1.2 eV, against 2.1 for predicting none. HSE06's thermodynamic levels in two silicate glasses failed against redox potentials in melts: under 80% of pairs were in order, and changes were worse than predicting none. A melt compensates each charge and these cells don't, and the errors follow the defect's charge, by about 1 eV for each unit.", "warnings": ["Some of these results are doubtful; see the notes after them."], "definitions": "A level is the Fermi level at which two relaxed charges are equal in energy, whatever barrier lies between them. A vertical level keeps the atoms of its first charge, and has no attraction between electron and hole. Each method's edges are its own highest filled and lowest empty levels of the same cell with nothing added. They can be tail states, and they and the film's own traps can lie on the miscoordinated atoms that a fast quench leaves. U is the level at which a charge gains an electron less that at which it loses one. It is given only at sites where every carrier is on or beside the defect, and the spin on the As changes in both steps with no bond between anions made or broken, so its mean needn't be the difference of the mean levels. A carrier counts as spread if under about half of it lies in a sphere of 15 atoms' volume. So small a cell can't hold a shallow, hydrogen-like state. A state with no unpaired electron is spin-restricted. Each method has its own state of each charge, which is the lowest that it found, except that one with a spread carrier has to be 0.7 eV lower to count, and one with a carrier trapped elsewhere 0.5 eV. Charges that weren't tried can be lower, as the film itself can trap further carriers. A bond is any contact within 0.45 Å of the covalent radii's sum that no third atom bridges at over 80°. Formation energies have the Fermi level at the method's own valence edge, and exchange atoms with black As and Si. They leave out what the glass itself gained, where undoing the defect shows a gain. If the As held all the change, its formal valence would be the charge plus 4. An atom's spin or share is that in its Voronoi cell.", "charges_tried": ["+1", "0", "−1"], "site": "3 of 6", "place_angstrom": [10.37, 9.19, 3.91], "bonds_of_the_Si_that_was_there_in_r2scan": "O at 1.61, O at 1.61, O at 1.62, O at 1.63 Å", "the_host_cells_atoms_by_number_of_bonds_in_r2scan": {"O": {"2": 72}, "Si": {"4": 36}}, "structure_before_relaxing_made_from_the_r2scan_host": {"lattice_angstrom": [[11.573, 0.278, -0.173], [0.278, 11.647, -0.398], [-0.173, -0.398, 12.012]], "positions_angstrom": {"O1": [11.55, 1.8, 0.83], "O2": [6.22, 11.76, 7.34], "O3": [9.06, 4.94, 7.55], "O4": [9.46, 1.67, 4.5], "O5": [2.82, 9.29, 10.07], "O6": [7.83, 0.16, 9.58], "O7": [5.97, 9.45, 3.18], "O8": [5.04, 8.09, 9.3], "O9": [9.36, 8.62, 0.98], "O10": [10.92, 0.62, 6.37], "O11": [7.13, 5.08, 9.16], "O12": [0.29, 8.32, 0.13], "O13": [6.18, 2.17, 6.28], "O14": [11.46, 4.52, 8.47], "O15": [6.84, 6.25, 6.73], "O16": [9.42, 6.23, 2.07], "O17": [9.95, 2.42, 8.13], "O18": [7.97, 3.73, 5.26], "O19": [4.25, 6.67, 6.3], "O20": [4.4, 7.66, 2.12], "O21": [3.64, 11.32, 11.55], "O22": [7.16, 9.54, 8.37], "O23": [1.06, 10.72, 11.32], "O24": [9.03, 8.34, 3.58], "O25": [0.81, 1.28, 8.5], "O26": [10.84, 4.31, 1.14], "O27": [2.21, 3.88, 9.85], "O28": [11.27, 8.5, 5.04], "O29": [9.69, 3.98, 3.41], "O30": [7.28, 8.12, 10.61], "O31": [9.84, 0.25, 11.17], "O32": [7.1, 7.46, 2.0], "O33": [9.38, 9.54, 9.69], "O34": [6.67, 11.41, 4.75], "O35": [1.03, 6.26, 1.43], "O36": [5.77, 2.05, 1.22], "O37": [2.91, 9.65, 0.79], "O38": [0.55, 5.64, 10.83], "O39": [10.62, 11.47, 8.32], "O40": [3.7, 2.53, 2.79], "O41": [3.81, 9.52, 7.5], "O42": [4.88, 0.26, 3.14], "O43": [10.87, 10.9, 0.81], "O44": [11.3, 9.16, 2.58], "O45": [2.97, 0.24, 9.46], "O46": [2.83, 4.79, 7.46], "O47": [3.2, 2.32, 7.94], "O48": [2.83, 7.27, -0.07], "O49": [8.33, 0.5, 6.56], "O50": [5.54, 6.06, 10.92], "O51": [5.14, 8.74, -0.09], "O52": [2.07, 9.24, 5.57], "O53": [10.55, 3.68, 5.95], "O54": [6.18, 2.53, 3.71], "O55": [4.28, 10.4, 4.9], "O56": [2.76, 7.27, 8.41], "O57": [4.34, 1.89, 10.96], "O58": [8.51, 7.28, 8.47], "O59": [1.81, 7.33, 3.75], "O60": [1.57, 6.69, 6.22], "O61": [5.64, 11.17, 9.85], "O62": [9.91, 10.68, 4.3], "O63": [0.06, 3.0, 11.02], "O64": [4.72, 4.18, 9.17], "O65": [2.75, 4.99, 2.92], "O66": [5.87, 7.0, 4.3], "O67": [11.7, 5.56, 3.37], "O68": [1.82, 3.33, 1.11], "O69": [5.49, 4.56, 5.28], "O70": [2.43, 0.01, 6.89], "O71": [6.23, 3.59, 11.29], "O72": [4.28, 4.17, 0.85], "Si73": [10.28, 3.91, 7.55], "Si74": [9.55, 11.15, 9.48], "Si75": [2.54, 10.13, 11.44], "Si76": [1.23, 6.99, 0.02], "Si77": [10.85, 9.31, 1.02], "Si78": [2.36, 0.97, 8.18], "Si79": [3.82, 8.29, 0.74], "Si80": [5.73, 7.65, 10.69], "Si81": [1.28, 7.89, 5.18], "Si82": [9.57, 0.42, 5.51], "Si83": [8.11, 8.6, 9.3], "Si84": [7.85, 5.89, 7.96], "Si85": [3.59, 8.6, 8.82], "Si86": [5.63, 6.13, 5.65], "Si87": [6.75, 11.07, 8.69], "Si88": [8.7, 7.67, 2.13], "Si89": [5.91, 4.7, 10.13], "Si90": [0.65, 4.19, 10.08], "Si91": [2.87, 6.34, 7.09], "Si92": [5.47, 10.8, 3.89], "Si93": [10.89, 1.11, 7.92], "Si94": [5.82, 7.87, 2.92], "Si95": [3.24, 10.19, 6.12], "Si96": [6.72, 0.65, 6.44], "Si97": [4.03, 0.35, 10.66], "Si98": [0.32, 3.05, 0.6], "Si99": [9.45, 3.27, 4.8], "Si100": [10.43, 5.05, 2.49], "Si101": [5.29, 3.13, 0.09], "Si102": [1.47, 5.98, 2.95], "Si103": [3.26, 3.78, 8.63], "Si104": [3.12, 3.77, 1.92], "Si105": [5.14, 1.8, 2.71], "Si106": [6.44, 3.27, 5.12], "Si107": [11.2, 0.36, 0.21], "As108": [10.37, 9.19, 3.91]}}, "gap_in_hse06_ev": 7.48, "gap_in_r2scan_ev": 6.37, "levels": [{"charges": "+1/0", "above_valence_edge_in_hse06_ev": 3.9, "below_conduction_edge_in_hse06_ev": 3.57, "above_valence_edge_in_r2scan_ev": 2.86}, {"charges": "0/−1", "above_valence_edge_in_hse06_ev": 3.98, "below_conduction_edge_in_hse06_ev": 3.5, "above_valence_edge_in_r2scan_ev": 3.18}], "vertical_levels": [{"from_charge": "+1", "to_charge": "0", "above_valence_edge_in_hse06_ev": 6.54, "below_conduction_edge_in_hse06_ev": 0.94}, {"from_charge": "0", "to_charge": "+1", "above_valence_edge_in_hse06_ev": 1.1, "below_conduction_edge_in_hse06_ev": 6.38}, {"from_charge": "0", "to_charge": "−1", "above_valence_edge_in_hse06_ev": 5.94, "below_conduction_edge_in_hse06_ev": 1.54}], "u_by_charge_in_hse06_ev": {"0": 0.08}, "states_in_hse06": [{"charge": "+1", "unpaired_electrons": 0, "lowest_of_the_charges_tried_at_fermi_levels": "below 3.90 eV", "formation_energy_in_r2scan_ev": 3.98, "correction_included_in_hse06_ev": 0.5, "bonds_of_the_added_As": "O at 1.66, O at 1.67, O at 1.68, O at 1.68 Å", "unpaired_electrons_tried_in_either_method": [0], "starts": {"HSE06": 1, "r²SCAN": 8}, "largest_force_ev_per_angstrom": 0.052}, {"charge": "0", "unpaired_electrons": 1, "carriers": "on or beside the defect", "lowest_of_the_charges_tried_at_fermi_levels": "above 3.90 eV and below 3.98 eV", "formation_energy_in_r2scan_ev": 6.84, "bonds_of_the_added_As": "O at 1.73, O at 1.74, O at 1.81, O at 1.86 Å", "atoms_with_most_spin": [{"atom": "As108", "spin": 0.41}, {"atom": "O44", "spin": 0.23, "from_the_added_atom_angstrom": 1.9, "bonds": "Si at 1.62, As at 1.86 Å"}, {"atom": "O62", "spin": 0.23, "from_the_added_atom_angstrom": 1.8, "bonds": "Si at 1.61, As at 1.81 Å"}], "unpaired_electrons_tried_in_either_method": [1], "starts": {"HSE06": 1, "r²SCAN": 12}, "largest_force_ev_per_angstrom": 0.023, "relaxed_positions_of_atoms_that_moved_over_0.15_angstrom": {"O2": [6.14, 11.89, 7.48], "O7": [6.09, 9.51, 3.27], "O10": [10.82, 0.61, 6.52], "O12": [0.35, 8.25, 0.0], "O13": [6.02, 2.29, 6.31], "O31": [9.72, 0.11, 11.38], "O34": [6.62, 11.5, 4.9], "O39": [10.66, 11.55, 8.53], "O43": [10.99, 10.79, 0.93], "O44": [11.48, 8.78, 2.44], "O49": [8.2, 0.79, 6.76], "O62": [9.48, 10.58, 4.86], "Si77": [10.95, 9.16, 0.96], "Si82": [9.42, 0.46, 5.73], "Si96": [6.6, 0.8, 6.56], "As108": [10.45, 9.44, 3.84]}}, {"charge": "−1", "unpaired_electrons": 0, "carriers": "on or beside the defect", "lowest_of_the_charges_tried_at_fermi_levels": "above 3.98 eV", "formation_energy_in_r2scan_ev": 10.02, "correction_included_in_hse06_ev": 0.31, "bonds_of_the_added_As": "O at 1.72, O at 1.77, O at 1.81 Å", "other_minima": [{"uncorrected_energy_over_this_in_hse06_ev": 0.09, "unpaired_electrons": 0}], "unpaired_electrons_tried_in_either_method": [0, 2], "starts": {"HSE06": 2, "r²SCAN": 28}, "largest_force_ev_per_angstrom": 0.02, "relaxed_positions_of_atoms_that_moved_over_0.15_angstrom": {"O2": [6.29, 11.94, 7.52], "O4": [9.64, 1.64, 4.58], "O6": [7.88, 0.13, 9.8], "O8": [5.01, 8.2, 9.2], "O9": [9.23, 8.81, 0.85], "O10": [10.84, 0.49, 6.61], "O18": [8.05, 3.6, 5.39], "O20": [4.58, 7.69, 2.06], "O24": [8.75, 8.3, 3.85], "O28": [11.17, 8.34, 5.15], "O31": [9.72, -0.17, 11.59], "O32": [7.32, 7.6, 2.01], "O34": [6.54, 11.35, 4.95], "O35": [1.09, 6.1, 1.36], "O39": [10.7, 11.58, 8.7], "O40": [3.81, 2.63, 2.93], "O41": [3.67, 9.52, 7.39], "O43": [11.23, 10.73, 1.21], "O44": [10.82, 8.3, 2.46], "O50": [5.42, 6.1, 10.73], "O52": [1.89, 9.31, 5.46], "O54": [6.36, 2.51, 3.68], "O55": [4.13, 10.42, 4.81], "O59": [1.72, 7.4, 3.65], "O60": [1.66, 6.73, 6.08], "O63": [0.19, 2.98, 11.16], "O68": [1.78, 3.2, 1.37], "O69": [5.59, 4.57, 5.14], "Si74": [9.58, 11.06, 9.72], "Si77": [10.83, 9.13, 1.1], "Si81": [1.16, 7.91, 5.09], "Si88": [9.04, 7.84, 2.25], "Si93": [10.88, 1.1, 8.1], "Si94": [6.02, 7.92, 2.87], "Si95": [3.09, 10.21, 6.02], "Si107": [11.24, 0.18, 0.47], "As108": [9.54, 9.03, 5.19]}}], "notes_on_the_results": {"warnings": ["HSE06 often shares a hole between two O in silica, as at five of our six sites of Al there, where spin resonance finds it on one."]}}